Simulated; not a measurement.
{"formula": "V2Pd9Zn", "space_group": "P4/mmm", "property": "magnetic moments under pressure", "method": {"name": "r²SCAN, from cells of slightly less and more volume with the shape and atoms relaxed, at 0 K", "program": "dft", "known_error": "In our tests of r²SCAN on three strongly magnetic metals, the net moment's fall with pressure was within 12% of the measured one in two of them, but three times too small in YFe₂, and in 29 crystals whose d ln m/d ln V was 1 or more, another meta-GGA found no magnetic order in half, and typically differed by a factor of two in the rest."}, "notes": ["The remaining notes are on the crystal's structure and ground state.", "r²SCAN can give a metal moments that are too large, or that the real one lacks, and can choose the wrong order."], "structure": {"cell": {"a": 3.858, "c": 11.705}, "sites": [["V", "2g", 0, 0, 0.3274], ["Pd", "1c", 0.5, 0.5, 0], ["Pd", "2e", 0, 0.5, 0.5], ["Pd", "2h", 0.5, 0.5, 0.3353], ["Pd", "4i", 0, 0.5, 0.1703], ["Zn", "1a", 0, 0, 0]], "relaxed_in": "r²SCAN", "starting_structure": "a calculated one from the Alexandria database"}, "values": {"log_moment_slope_with_log_volume": 1.81, "hydrostatic_bulk_modulus_GPa": 178}, "ground_state": {"method": "r²SCAN", "program": "dft", "energy_above_hull_meV_per_atom": 2, "magnetic_order": "antiferromagnetic"}, "notes_on_the_results": {"notes": ["With 2% less and more volume (steps of 0.02 in ln V), and the shape and atoms relaxed, in the same magnetic order, the pressure changes by +3.76 and −3.37 GPa, which is a bulk modulus of 178 GPa. Each 1% of volume changes a by 0.31% and c by 0.37%.", "The integral of the spin density's size, which is 0.35 μB per atom, changes by −3.76% when squeezed and by +3.48% when stretched, so d ln m/d ln V is 1.81."]}, "run_times": {"this_property": ["r²SCAN relaxation in a fixed cell, 7 runs (24 atoms, 294 k-points, spin-polarised): from 63 s (1 step) to 3.0 min (3 steps) on 16 vCPUs, summing to 11 min."]}}